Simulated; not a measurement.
{"material": "Al0.67Sc0.33N with La on 16.7% of the cation sites, as a (0001) film at +3% biaxial strain", "series": ["Wurtzites with 8 La on cation sites, in a cell of 48 formula units, as a film at +3% strain: the host changes", "Al0.67Sc0.33N with 8 X on cation sites, in a cell of 48 formula units, as a film at +3% strain: the element X changes", "Al0.67Sc0.33N with n La on cation sites, in a cell of 48 formula units, as a film at +3% strain: the number n changes", "Al0.67Sc0.33N with 8 La on cation sites, in a cell of 48 formula units, as a film: the strain changes"], "method": "Plane-wave PAW DFT in our DFT code, with static nuclei, in a neutral periodic cell of 48 formula units, Al24Sc16La8N48. Structures were searched with the learned potential PET-MAD, which also proposed the steps, and relaxed on r²SCAN+rVV10's forces at the k-point (¼, ¼, ¼). Values in r²SCAN, PBEsol and LDA are each relaxed again in that functional, on its own lattice, and HSE06's are single points on the r²SCAN+rVV10 structures. Energies, gaps and charges are taken on four k-points that include Γ, after a search for lower electronic states, which also tries spin in the main method, and in the others if the gap is narrow. A gap is between the last filled and the first empty level there, a defect's included. The smooth cutoff is centred at 570 eV, or 510 eV in HSE06. The film is a bulk cell with no surfaces, whose plane is held at this strain from the same composition's stress-free wurtzite phase (positive is tensile). Its height is free. The cations are in one fixed quasi-random arrangement. Coordinations are Hoppe's effective ones, with their weighted bond lengths. The dopants' and vacancies' sites aren't searched again in the reversed state, so it can differ in energy. Uniform reversal is a climbing elastic band on which the columns of atoms along c are held in step. The atoms are otherwise free. A barrier is its top over the starting state. That top wasn't tested for a second unstable direction, so a lower way may lie beside it. The polarisation is half the charge that a reversal moves along c, by Berry phases. Those phases, and the images' and the reversed state's energies, are at (¼, ¼, ¼). The steepest slope is the field along c at which the band's own path would run downhill throughout. Nothing is relaxed in a field, so it only estimates the intrinsic coercive field. Real films switch by nuclei and moving walls, at lower fields. The free path holds no atoms, and its barrier depends on the cell's size. It was searched with PET-MAD, on which its way between the saddles rests. The other methods have only the saddle that is highest in the main one.", "known_errors": ["The checks against measurements give mean differences, for r²SCAN+rVV10 unless another method is named. Our marks were set beforehand. A value's is in brackets, and changes between compositions or stresses have to be within 50% of their size, with 80% going the right way.", "The polarisation, against the remanent one of AlScN, AlBN, AlYN, AlGdN, GaScN and ZnMgO films: 7% off on 15 values (mark 10%); the changes are 37% off; 6 of 6 go the right way. This met our marks.", "The steepest slope of a uniform reversal's energy against its polarisation, in stress-free cells, against alloy films' coercive fields: 4.0 times as large on 9 values (mark 50%). This missed our marks. In clamped AlScN it's 6 times. Films switch by nuclei and moving walls.", "That slope's relative changes, against those of coercive fields: the changes are 39% off; 12 of 14 go the right way. This met our marks.", "Barriers have no measured values. Other dopants weren't checked, nor the effects of vacancies.", "VASP's r²SCAN+rVV10 differs by 1% on 6 barriers (of 228 meV per formula unit on average).", "In undoped crystals, on 24 barriers (of 409 meV per formula unit on average), the differences from the RPA are 3% for r²SCAN+rVV10, 4% for r²SCAN, 8% for PBEsol, 4% for LDA and 2% for HSE06.", "The free path is searched twice, the second time harder, and the lower sound one is kept. ", "Our DFT code warns that the Berry phases' mesh is coarse, but 2×2×4 k-points changed 7 polarisations by 0.2% at most.", "Another quasi-random arrangement of the dopants changed 12 uniform barriers by 4% on average, and 19 meV per formula unit at most."], "starting_state": {"r²SCAN+rVV10": {"a_A": 3.519, "c_A": 4.976, "c_over_a": 1.414, "mean_u": 0.4163, "least_and_most_buckling_of_a_column_A": [0.13, 0.62], "volume_per_cation_site_A3": 26.68, "by_element": {"Al": {"coordination": 3.9, "bond_A": 1.939, "bader_charge_e": 2.47}, "Sc": {"coordination": 4.1, "bond_A": 2.138, "bader_charge_e": 1.89}, "La": {"coordination": 4.3, "bond_A": 2.402, "bader_charge_e": 1.82}, "N": {"coordination": 3.4, "bond_A": 2.014, "bader_charge_e": -2.17}}, "mean_stress_in_the_plane_GPa": 5.6}, "gap_eV": {"r²SCAN+rVV10": 2.35, "HSE06": 3.09}}, "uniform_reversal": {"by the layered hexagonal structure": {"motion": "Each buckled layer flattens, and buckles the other way.", "barrier_meV_per_formula_unit": {"r²SCAN+rVV10": 143.5, "r²SCAN": 149.9, "PBEsol": 110.6, "LDA": 109.1, "HSE06": 145.6}, "polarisation_uC_per_cm2": {"r²SCAN+rVV10": 77.4, "r²SCAN": 78.2, "PBEsol": 73.9, "LDA": 74.0}, "steepest_slope_as_a_field_there_and_back_MV_per_cm": {"r²SCAN+rVV10": [16.2, 15.9], "r²SCAN": [16.6, 15.2], "PBEsol": [13.1, 13.2], "LDA": [13.2, 13.8]}, "reversed_state's_energy_meV_per_formula_unit": {"r²SCAN+rVV10": 10.7, "r²SCAN": 11.1, "PBEsol": 9.0, "LDA": 9.5}, "r²SCAN+rVV10": {"anions'_mean_travel_against_the_cations_A": 0.828, "effective_charge_of_an_anion_over_that_travel_e": -3.11, "images": {"charge_switched_uC_per_cm2": [0.0, 2.0, 7.6, 19.9, 37.7, 57.6, 78.2, 100.1, 121.3, 139.4, 149.7, 153.9, 154.9], "energy_meV_per_formula_unit": [0.0, 2.2, 15.1, 47.0, 91.3, 128.9, 143.1, 127.9, 89.9, 49.9, 24.8, 14.0, 10.7], "largest_force_left_eV_per_A": 0.06}}, "top": {"r²SCAN+rVV10": {"a_A": 3.519, "c_A": 4.669, "c_over_a": 1.327, "mean_u": 0.5005, "least_and_most_buckling_of_a_column_A": [-0.02, 0.05], "volume_per_cation_site_A3": 25.04, "by_element": {"Al": {"coordination": 3.7, "bond_A": 1.931, "bader_charge_e": 2.48}, "Sc": {"coordination": 4.5, "bond_A": 2.123, "bader_charge_e": 1.87}, "La": {"coordination": 4.5, "bond_A": 2.375, "bader_charge_e": 1.78}, "N": {"coordination": 3.5, "bond_A": 2.007, "bader_charge_e": -2.16}}, "mean_stress_in_the_plane_GPa": -4.6}, "gap_eV": {"r²SCAN+rVV10": 1.42, "HSE06": 2.02}}}}, "lowest_free_path_found": {"search": "PET-MAD relaxed 10 paths, towards 1 reversed state. The one that was kept, by its r²SCAN+rVV10 top, began as the route by the layered hexagonal structure, taken by single columns. It has 11 high summits in PET-MAD, of which r²SCAN+rVV10 refined 1.", "barrier_meV_per_formula_unit": {"r²SCAN+rVV10": 23.5, "r²SCAN": 21.4, "PBEsol": 21.6, "LDA": 22.2, "HSE06": 20.1}, "PET-MAD": {"deepest_well_on_the_way_under_both_polar_states_meV_per_formula_unit": 7}, "r²SCAN+rVV10": {"barrier_eV_per_cell": 1.13, "barrier_over_the_lowest_uniform_one": 0.16, "columns_at_the_top": {"under a fifth of the way": 8, "on their way": 3, "over four fifths of the way": 13}}, "top": {"r²SCAN+rVV10": {"a_A": 3.519, "c_A": 4.992, "c_over_a": 1.419, "mean_u": 0.5109, "least_and_most_buckling_of_a_column_A": [-0.63, 0.62], "volume_per_cation_site_A3": 26.77, "by_element": {"Al": {"coordination": 3.9, "bond_A": 1.933, "bader_charge_e": 2.47}, "Sc": {"coordination": 4.2, "bond_A": 2.142, "bader_charge_e": 1.88}, "La": {"coordination": 4.3, "bond_A": 2.407, "bader_charge_e": 1.83}, "N": {"coordination": 3.4, "bond_A": 2.009, "bader_charge_e": -2.17}}, "mean_stress_in_the_plane_GPa": 4.4}, "gap_eV": {"r²SCAN+rVV10": 2.33, "HSE06": 3.08}}}, "changes": {"from": "Al0.67Sc0.33N with La on 16.7% of the cation sites, as a (0001) film at 0% biaxial strain", "the barrier to uniform reversal by the layered hexagonal structure, in meV per formula unit": {"r²SCAN+rVV10": -110.7, "r²SCAN": -107.7, "PBEsol": -106.4, "LDA": -106.8, "HSE06": -109.8, "methods_agree_on_the_sign": "yes"}, "the barrier on the lowest free path found, in meV per formula unit": {"r²SCAN+rVV10": -12.2, "r²SCAN": -11.6, "PBEsol": -10.8, "LDA": -12.4, "HSE06": -11.2, "methods_agree_on_the_sign": "yes"}, "the polarisation that reverses by the layered hexagonal structure, in μC/cm²": {"r²SCAN+rVV10": -18.0, "r²SCAN": -17.4, "PBEsol": -19.7, "LDA": -20.5, "methods_agree_on_the_sign": "yes"}}, "r²SCAN+rVV10_structure_at_the_top_by_the_layered_hexagonal_structure": {"cell_A": [[10.558, 0.0, 0.0], [0.0, 12.191, 0.0], [0.0, 0.0, 9.339]], "fractional_positions": {"Al": "0.9990 0.9995 0.9922; 0.1658 0.2384 0.9868; 0.0006 0.1501 0.2049; 0.9961 0.9955 0.4698; 0.9933 0.1445 0.7589; 0.1611 0.9294 0.2249; 0.0341 0.4984 0.4692; 0.9989 0.6759 0.7428; 0.1574 0.9265 0.7375; 0.3368 0.1636 0.2218; 0.5109 0.4055 0.2410; 0.5098 0.2466 0.4663; 0.3556 0.5078 0.9964; 0.4786 0.7603 0.9975; 0.4945 0.9272 0.2113; 0.4706 0.7583 0.4553; 0.4898 0.9252 0.7497; 0.8472 0.2359 0.0052; 0.6681 0.1697 0.2058; 0.8404 0.2348 0.4488; 0.6731 0.1618 0.7547; 0.8249 0.9270 0.2044; 0.6410 0.4974 0.4572; 0.8428 0.9226 0.7586", "Sc": "0.1964 0.4090 0.2232; 0.0269 0.4965 0.9884; 0.1534 0.7616 0.9757; 0.1495 0.7679 0.4894; 0.3229 0.0013 0.9852; 0.4980 0.2525 0.9860; 0.3361 0.9975 0.4746; 0.3367 0.1601 0.7361; 0.5164 0.4023 0.7005; 0.3178 0.6791 0.2231; 0.3605 0.5215 0.4574; 0.3180 0.6816 0.7326; 0.6622 0.0046 0.9813; 0.8627 0.3991 0.2434; 0.8142 0.7616 0.9765; 0.6313 0.6720 0.2237", "La": "0.1471 0.2397 0.4795; 0.2069 0.4156 0.7314; 0.9779 0.6764 0.2347; 0.6741 0.0126 0.4827; 0.8678 0.3906 0.7124; 0.6902 0.4911 0.9717; 0.8084 0.7401 0.4936; 0.6286 0.6668 0.7252", "N": "0.9936 0.9941 0.2152; 0.1672 0.2293 0.2098; 0.9693 0.1398 0.4713; 0.1934 0.4377 0.4593; 0.9990 0.9943 0.7486; 0.1456 0.2239 0.7540; 0.0029 0.1561 0.9949; 0.2039 0.4111 0.9928; 0.0279 0.4935 0.2165; 0.1610 0.7773 0.2287; 0.0025 0.6485 0.5026; 0.1549 0.9383 0.4754; 0.0338 0.5237 0.7440; 0.1441 0.7716 0.7350; 0.9858 0.6708 0.9765; 0.1526 0.9282 0.9884; 0.3315 0.0061 0.2261; 0.4988 0.2460 0.2204; 0.3618 0.1658 0.4794; 0.5030 0.3998 0.4632; 0.3259 0.9926 0.7355; 0.5176 0.2339 0.7353; 0.3271 0.1694 0.9788; 0.4978 0.4184 0.9813; 0.3702 0.5057 0.2259; 0.4754 0.7745 0.2154; 0.3170 0.6887 0.4731; 0.4943 0.9037 0.4755; 0.3889 0.5263 0.7297; 0.4668 0.7786 0.7404; 0.3257 0.6669 0.9848; 0.4921 0.9153 0.9871; 0.6600 0.0087 0.2156; 0.8400 0.2260 0.2184; 0.6738 0.2019 0.4674; 0.9167 0.3780 0.4563; 0.6608 0.9987 0.7504; 0.8366 0.2059 0.7389; 0.6793 0.1771 0.9934; 0.8769 0.3867 0.9888; 0.6791 0.4805 0.2586; 0.7844 0.7770 0.2190; 0.5928 0.6468 0.4511; 0.8586 0.9113 0.4806; 0.6803 0.4840 0.6720; 0.8410 0.7660 0.7532; 0.6329 0.6797 0.9896; 0.8391 0.9313 0.9843"}}, "run_times": ["one route's r²SCAN+rVV10 relaxations and elastic bands in our DFT code, with starts and steps from PET-MAD (96 atoms): 1,768 s on 8 vCPUs (Intel Xeon).", "a search for paths with PET-MAD, and its r²SCAN+rVV10 saddles in our DFT code, 2 runs (96 atoms): 2,068 to 4,623 s each on 16 vCPUs (AMD EPYC).", "r²SCAN+rVV10 single points in our DFT code, with a search for lower electronic states and Bader charges (96 atoms): 737 s on 8 vCPUs (AMD EPYC 9755).", "the phases, bands and saddle relaxed again in r²SCAN, in our DFT code, with steps from PET-MAD (96 atoms): 2,228 s on 8 vCPUs (Intel Xeon).", "r²SCAN single points in our DFT code, with a search for lower electronic states (96 atoms): 1,452 s on 8 vCPUs (Intel Xeon).", "the phases, bands and saddle relaxed again in PBEsol, in our DFT code, with steps from PET-MAD (96 atoms): 931 s on 8 vCPUs (AMD EPYC).", "PBEsol single points in our DFT code, with a search for lower electronic states (96 atoms): 67 s on 8 vCPUs (AMD EPYC).", "the phases, bands and saddle relaxed again in LDA, in our DFT code, with steps from PET-MAD (96 atoms): 2,652 s on 8 vCPUs (Intel Xeon).", "LDA single points in our DFT code, with a search for lower electronic states (96 atoms): 121 s on 8 vCPUs (Intel Xeon).", "HSE06 single points in our DFT code, with a search for lower electronic states (96 atoms): 2,045 s on 16 vCPUs (AMD EPYC).", "r²SCAN+rVV10 single points in our DFT code, with a search for lower electronic states and Berry phases (96 atoms): 721 s on 8 vCPUs (Intel Xeon).", "r²SCAN single points in our DFT code, with a search for lower electronic states and Berry phases (96 atoms): 526 s on 8 vCPUs (AMD EPYC).", "PBEsol single points in our DFT code, with a search for lower electronic states and Berry phases (96 atoms): 122 s on 8 vCPUs (AMD EPYC).", "LDA single points in our DFT code, with a search for lower electronic states and Berry phases (96 atoms): 198 s on 8 vCPUs (Intel Xeon)."]}